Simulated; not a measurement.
{"formula": "MgSnTe2", "space_group": "P3m1", "property": "lattice thermal conductivity", "of": {"temperature_K": 600}, "method": {"name": "the phonons' Boltzmann equation with three-phonon, four-phonon and isotope scattering, and wave-like tunnelling between branches, on forces from r²SCAN+rVV10", "program": "The DFT code, phono3py 4.13 and FourPhonon 1.3, with our own scripts for the force constants", "known_error": "In our tests near 300 K, some in PBEsol, crystals that were too anharmonic for this method or had imaginary modes came out at 0.3 to 4 times the measured value."}, "notes": ["The crystal is taken as perfectly ordered, and any mixing of its elements on one kind of site, as in a solid solution, would usually lower the conductivity, and greatly if their masses differ widely.", "An element's sites are numbered in the order in which the structure lists them.", "Wavevectors q are in the reciprocal axes of the conventional cell.", "The values leave out spin–orbit coupling.", "The remaining notes are on the crystal's structure and ground state.", "The gap in r²SCAN+rVV10 is typically 20 to 30% too narrow, by our tests.", "With spin–orbit coupling a gap in r²SCAN+rVV10 is usually too narrow, so it needn't be nearer the real one than the gap without."], "caution": "Some of these results are doubtful; see the notes after them.", "structure": {"cell": {"a": 4.5, "c": 7.692}, "sites": [["Mg", "1a", 0, 0, 0], ["Sn", "1b", "1/3", "2/3", 0.4368], ["Te", "1a", 0, 0, 0.6367], ["Te", "1c", "2/3", "1/3", 0.1336]], "relaxed_in": "r²SCAN+rVV10", "starting_structure": "a calculated one from the Alexandria database"}, "values": {"conductivity_W_per_m_K": null}, "ground_state": {"method": "r²SCAN+rVV10", "program": "dft", "energy_above_hull_meV_per_atom": 62, "magnetic_order": "none"}, "notes_on_the_results": {"notes": ["The conductivity isn't settled, since in displacements as large as thermal motion's at 600 K the cubic forces are 33.9% of the harmonic ones, and we trust force constants of the lattice at rest only up to 30%. Its phonons' widths are on average 4.3% of their frequencies. The fitted force constants give no imaginary phonon.", "The solution itself came to 0.94 W/(m K), as a mean over directions. That and the figures below may be far off, and count as no values. In our tests, crystals that were too anharmonic mostly came out at 0.4 to 0.9 times their measured conductivities, but CuI at 4 times. The force constants were fitted to the forces in 150 randomly displaced supercells, with Born charges found by perturbation theory with r²SCAN.", "By direction, the solution came to 1.07 W/(m K) in the plane of a and b, and 0.67 along c. Across weak bonds the value is the least sure: in three layered crystals, other random supercells moved it by 11 to 24%, and the ratio of the best direction to the worst by up to 37%.", "The heat capacity is 1.22 MJ/(m³ K). In displacements as large as classical thermal motion's, the cubic forces are 34% of the harmonic ones. The strongest bonds set that figure, which says little of a loosely held atom. Over all the modes, most of which carry little heat, the phonons' widths are on average 4.3% of their frequencies, and would be 2.1% without four-phonon scattering. Four-phonon collisions make 24% of the scattering of those that carry the heat.", "Half of the heat is carried by phonons below 29 cm⁻¹, and nine tenths below 62, in a spectrum that reaches 280 and whose widest gap runs from 152 to 226. Half is carried by free paths of over 13 nm, in modes that hold 1.7% of the heat capacity. Half is carried by phonons that are faster than 1.4 km/s, and half by those that live longer than 8.4 ps. These medians follow whichever modes still carry the heat, so more scattering can raise them.", "By frequency, in steps of 10 cm⁻¹ from zero, the shares of the heat are 9, 24, 19, 18, 13, 7, 3, 1, 1 and 1%, with 4% above 100. By branch, counted from the lowest at each wavevector, the first 6 carry 33, 33, 19, 6, 3 and 3%, and the other 6 together 4%.", "These are the 8 modes with the largest shares of the heat on this mesh of 3,971 wavevectors, each with its number of equivalent wavevectors, its frequency, speed and lifetime, and their joint share: branch 2 at q = (1/19, 0, 0), ×6, 8 cm⁻¹, 1.8 km/s, 110 ps, 3.7%; branch 3 at q = (1/19, 0, 0), ×6, 15 cm⁻¹, 3.4 km/s, 23 ps, 2.7%; branch 2 at q = (1/19, 0, 1/11), ×6, 10 cm⁻¹, 1.9 km/s, 73 ps, 2.4%; branch 1 at q = (1/19, 0, 0), ×6, 7 cm⁻¹, 1.7 km/s, 78 ps, 2.2%; branch 1 at q = (1/19, 0, 1/11), ×6, 8 cm⁻¹, 1.4 km/s, 110 ps, 2.0%; branch 1 at q = (0, 1/19, 1/11), ×6, 11 cm⁻¹, 1.8 km/s, 72 ps, 1.9%; branch 1 at q = (1/19, 1/19, 1/11), ×12, 13 cm⁻¹, 1.7 km/s, 33 ps, 1.4%; branch 3 at q = (0, 0, 1/11), ×2, 13 cm⁻¹, 3.3 km/s, 36 ps, 1.3%. The modes nearest Γ also stand for the longer waves that the mesh misses, so their shares, and those of the lowest frequencies, depend on the mesh. The four-phonon rates are sampled at random, so the lifetime and share of a mode that is scattered mostly that way can be far off.", "It would be 40% higher without four-phonon scattering, 1% higher with one isotope of each element, and 3% lower by relaxation times, which treat every collision as resisting the flow. Tunnelling between modes gives 9% of it, or 0.08 W/(m K), which is left out of the shares of the heat above. Our own correction for the longest sound waves, which phono3py's mesh samples poorly, gives 8% of the conductivity. In grains of 100 nm, whose walls scatter every phonon, it is 0.76 W/(m K), or 81% as much. That includes 0.08 W/(m K) of tunnelling, which was calculated again with the walls' scattering added to the modes' widths. Of the heat in those grains, tunnelling aside, half is carried below 34 cm⁻¹ and nine tenths below 68, and the lowest three branches carry 80%. With tunnelling, the conductivity within such a grain is 0.88 W/(m K) along a, 0.88 along b and 0.51 along c. Tunnelling isn't calculated again for the mean values without four-phonon scattering and with one isotope of each element, but is held at 0.08 W/(m K).", "By the fitted force constants, the lowest optical mode at Γ is 43 cm⁻¹, moving the atoms mostly perpendicular to c, with 64% of its kinetic energy on Te (51% on Te2 and 13% on Te1) and 26% on Sn; and the lowest mode of the waves that double the cell, at A, is 17 cm⁻¹, moving the atoms mostly perpendicular to c, with 53% of its kinetic energy on Te (36% on Te1 and 17% on Te2) and 43% on Sn. Under 40 cm⁻¹ the fit can be off by tens of cm⁻¹, and can hide a weak instability. A mode can be low because its atoms are heavy, so these shares needn't show which atom is held most loosely.", "At 600 K its phonons are strongly damped. Heat then also shifts their frequencies, which is left out, and can change the value by a third or more.", "A separate calculation of its harmonic spectrum, by frozen waves, found no imaginary mode at its own wavevectors."]}, "run_times": {"this_property": ["Drawing of randomly displaced supercells: 1 s on 4 vCPUs (AMD EPYC).", "r²SCAN+rVV10 single point, 78 runs: from 6 s (32 atoms, 6 k-points) to 27 s (28 atoms, 12 k-points) on 16 vCPUs, summing to 16 min.", "r²SCAN+rVV10 single point, 76 runs: from 12 s (16 atoms, 2×2×2 k-mesh) to 59 s (20 atoms, 12 k-points) on 4 vCPUs (Intel Xeon), summing to 34 min.", "r²SCAN DFPT permittivity and Born charges with their ground state (4 atoms, 144 k-points, 405-point k-mesh for the density and further k-points of its own for the field's response): 68 s on 4 vCPUs (Intel Xeon).", "phono3py and FourPhonon, phonon Boltzmann transport with three-phonon scattering and randomly sampled four-phonon processes, after a fit of force constants to given forces (4 atoms, 3,971 three-phonon q-points): 4.8 min on 16 vCPUs (Intel Xeon).", "Together these used 7.7 vCPU-hours."]}}